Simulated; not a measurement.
{"formula": "RbYS2", "space_group": "R-3m", "property": "orbital make-up of the electronic states", "method": {"name": "r²SCAN+rVV10, with Löwdin's projections of the states", "program": "our DFT code", "known_error": "In our tests on 61 crystals, our DFT code and VASP agreed within 0.05 eV on a centre and 1 point on a share nine times in ten, but another choice of orbitals often changes a share by 10 to 60% of itself, and typically moves a centre by 0.1 eV, or by 0.3 for an early metal's d and 0.7 for a metal's p."}, "notes": ["Our DFT code projects the states on free atoms' orbitals, made orthogonal by Löwdin's method, and our own script averages over energy, so counts and shares are approximate.", "A shell's centre is the mean energy of the middle 80% of its filled states, over all its element's atoms, and its marks are the means around their 10% and 90% points. Its count includes its share of the bonds, so a formally empty shell has one too.", "Energies are from the valence-band top, and states are counted down to −17 eV. A shell may have gaps between its marks, so its centre is a mean and needn't be a level. Weight in a distant band can pull a mark far out, and the centre too.", "The shares of the highest filled and the lowest empty state are means over any states that are degenerate with them. Those within 0.3 eV can differ, since a flatter band nearby can outweigh that state.", "The rest of the states lies in shells that aren't named, such as most elements' outer s, or in no orbital, as between the atoms. Most metals' empty p shells aren't projected on, so their neighbours' counts and shares take in part of that weight.", "The d shell of Y is wide enough to take in part of the neighbours' states, so its weight in the filled states can be too high.", "These states are calculated without spin–orbit coupling, which would split Rb 4p.", "The remaining notes are on the crystal's structure and ground state.", "The gap in r²SCAN+rVV10 is typically 20 to 30% too narrow, by our tests."], "structure": {"cell": {"a": 4.046, "c": 22.828}, "sites": [["Rb", "3a", 0, 0, 0], ["Y", "3b", 0, 0, 0.5], ["S", "6c", 0, 0, 0.2313]], "relaxed_in": "r²SCAN+rVV10", "starting_structure": "a measured one from the Crystallography Open Database"}, "values": {"filled_shells": {"Rb 4p": {"electrons_per_atom": 6.0, "centre_eV": -10.1, "lower_mark_eV": -10.8, "upper_mark_eV": -9.8}, "Y 4d": {"electrons_per_atom": 1.7, "centre_eV": null, "lower_mark_eV": null, "upper_mark_eV": -1.1}, "S 3p": {"electrons_per_atom": 5.0, "centre_eV": -1.39, "lower_mark_eV": -2.4, "upper_mark_eV": -0.5}}, "shares_within_0.3_eV_of_the_valence_band_top_percent": {"S 3p": 95, "Y 4d": 2, "the rest": 3}, "shares_within_0.3_eV_of_the_conduction_band_bottom_percent": {"Y 4d": 71, "S 3p": 7, "the rest": 22}, "shares_of_the_highest_filled_state_percent": {"S 3p": 99, "the rest": 1}, "shares_of_the_lowest_empty_state_percent": {"Y 4d": 71, "S 3p": 6, "the rest": 23}}, "ground_state": {"method": "r²SCAN+rVV10", "program": "our DFT code", "energy_above_hull_meV_per_atom": 0, "magnetic_order": "none"}, "notes_on_the_results": {"notes": ["Part of Y 4d lies far down, among the s bands, which pull its lower mark down to −11.1 eV, and can pull its centre too, which comes out at −2.74 eV, so neither is given as a value.", "The highest energy at which Rb 4p holds most of the states is −9.55 eV, and the next band begins 6.50 eV above that."]}, "run_times": {"this_property": ["Our DFT code, r²SCAN+rVV10 single point with density of states (4 atoms, 7×7×7 k-mesh, 16×16×16 k-mesh for the density of states): 9 s on 16 vCPUs (AMD EPYC)."]}}